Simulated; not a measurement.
{"formula": "NbPt6Sn", "space_group": "P4/mmm", "property": "plasma frequency and Fermi velocity", "method": {"name": "r²SCAN", "program": "The DFT code and BoltzTraP2 26.3.1", "known_error": "In our tests on 28 metals, its plasma frequencies missed the measured ones by 13% in the median and were mostly too high, most of all in the magnets Fe and FeSn, at 1.7 and 2.6 times the measured."}, "notes": ["BoltzTraP2 interpolated the bands from 369 irreducible k-points. The sums over the Fermi surface are at 300 K, without spin–orbit coupling. The plasma frequency is Drude's, unscreened. All electrons are taken to have one mean free path λ, which isn't calculated. Correlations that make electrons heavier are left out."], "values": {"plasma_frequency_eV": 3.0, "rms_fermi_velocity_1e5_m_per_s": 2.97, "resistivity_times_mean_free_path_1e-16_ohm_m2": 18.4, "lowest_plasma_frequency_eV": 2.86, "highest_plasma_frequency_eV": 3.26, "resistivity_times_mean_free_path_along_best_axis_1e-16_ohm_m2": 16.7, "resistivity_times_mean_free_path_along_worst_axis_1e-16_ohm_m2": 19.4}, "structure": {"cell": {"a": 3.993, "c": 8.05}, "sites": [["Nb", "1a", 0, 0, 0], ["Pt", "1c", 0.5, 0.5, 0], ["Pt", "1d", 0.5, 0.5, 0.5], ["Pt", "4i", 0, 0.5, 0.2383], ["Sn", "1b", 0, 0, 0.5]], "relaxed_in": "r²SCAN", "starting_structure": "a calculated one from the Alexandria database"}, "ground_state": {"method": "r²SCAN", "program": "dft", "energy_above_hull_meV_per_atom": 35, "magnetic_order": "none"}, "notes_on_the_results": {"notes": ["The plasma frequency is 2.86 eV in the ab plane and 3.26 along c, with a root mean square of 3.00. On their own k-mesh, these sums have 0.63 states per eV and atom at the Fermi level.", "The resistivity times λ is 19.4 × 10⁻¹⁶ Ω m² in the ab plane and 16.7 along c, with a harmonic mean of 18.4."]}, "run_times": {"this_property": ["r²SCAN single point with band energies, 2 runs (8 atoms, 384 k-points): 14 s (bands at 65 k-points) and 24 s (bands at 164 k-points) on 4 vCPUs (AMD EPYC).", "r²SCAN single point with band energies, 3 runs (8 atoms, 384 k-points): from 10 s (bands at 369 k-points) to 15 s (bands at 320 k-points) on 16 vCPUs (AMD EPYC), summing to 38 s.", "BoltzTraP2, band interpolation and Boltzmann transport, 3 runs (8 atoms, 8 bands): from 3 s (65 irreducible k-points) to 3 s (369 irreducible k-points) on 4 vCPUs (AMD EPYC), summing to 9 s.", "Together these used 13 vCPU-minutes."]}}